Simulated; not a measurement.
{"property": "binding energies and charge levels of a defect pair", "host": "3C-SiC", "formula": "SiC", "space_group": "F-43m", "defect": "N on a site of C next to P on a site of Si", "symbol": "N_C–P_Si", "method": "The defects' values and the gaps are calculated by DFT, and not measured. The main ones are the hybrid HSE06's, with r²SCAN's beside them where those were obtained. The program is the DFT code, a plane-wave PAW code, at 420 eV, with one mean-value k-point in each supercell. In every functional the cell is held at r²SCAN's lattice, and the host's sites and the distances between them are r²SCAN's. At each charge r²SCAN relaxed many starts in the small cell (sites, bonds made or broken, spins and random moves), and the best of those in the main cell. HSE06 then relaxed the best few at the charges that might be stable, with further starts where a carrier might settle on one atom. In the main cell the lowest states' energies add r²SCAN's change from that k-point to a 2×2×2 mesh. Charged cells have Kumagai and Oba's correction (Phys. Rev. B 89, 195205), by our own code, with the static permittivity. Band edges are the perfect crystal's in the same functional, a hybrid's from a coarse mesh plus r²SCAN's change to a fine one, and they aren't shifted to the measured gap. As a check of the size, r²SCAN's lowest structures were relaxed again in the large cell. There is no spin–orbit coupling, dispersion term or vibrational energy. Each run's spin is collinear and fixed. Open shells with no net spin were tried only on dangling bonds in a covalent crystal, or where some moments had turned over by themselves. Holes on separate anions were mostly tried only with parallel spins, so their net spin is undecided.", "known_error": "Against 60 measured levels of pairs, most of them in Si and none a deep one in an oxide, this method's HSE06 missed by 0.09 eV on average and by at most 0.42, so close levels or spins may be in the wrong order, and 14 of the 60 came out metastable or at or beyond a band's edge. Against 18 measured binding energies HSE06 missed by 0.21 eV on average and by at most 0.74, nearly always binding too strongly. Other functionals' values weren't checked against measurements. Levels in wide-gap oxides and nitrides are probably less sure, since they move with the share of exact exchange. The large cell moved about 95% of r²SCAN's levels and bindings by 0.09 eV or less, though it tends to move a layered host's further. Searching 61 defects again, with three times the random moves, found a lower state in HSE06 for 5 of them, by 0.2 to 0.5 eV, and at 7 of 183 stable charges.", "definitions": "The two parts are nearest neighbours of their kinds of site, and an interstitial lies beside its partner or on an atom beside it. A binding energy is the separate parts' energy less the pair's, so it's positive where they attract. At a fixed charge the parts share it in the cheapest way that their counted states allow, which may leave a hole (h⁺) or an electron (e⁻) to the crystal. At a given Fermi level each has its own stable charge, and electrons come and go at that level. A neutral defect is the lowest of its neutral state and its charged ones with their carriers given to the crystal, at the band's edge or self-trapped. Each charge has the lowest sites, shape and spin that were found for it, so a level may join states on unlike sites. Levels are thermodynamic. Stable charges, structures and unlabelled values are HSE06's. A level at or just beyond an edge is of a localised state, and may lie inside the real gap, above all where HSE06's is too narrow. Another functional's values are for the same charges, from its own valence band, and may lie outside its own gap. They're left out where no such state was obtained in it, or its lowest isn't counted. A state isn't counted if a carrier has over 30% of its weight spread on the far half of the atoms, so shallow, hydrogen-like levels are missing, and such a donor or acceptor shows as charged across the gap. Nor is one in which the host breaks down at an extreme charge, by joining its anions with more holes than the parts bring or by further atoms leaving their sites, though most that have a milder charge's shape do count, as do most pairs with v_O at +2. Such states weren't searched in full. A state's energy is its cell's less the perfect cell's, with its electrons exchanged at the valence band's top and no reservoir for its atoms. Its nearest atoms are in Å from its middle. An atom's moment is the spin in its share of the cell, which can be a neighbour's dangling bond's. A small v is a vacancy.", "notes_with_values_in_HSE06_unless_they_name_another_method": [], "band_gap_eV": {"HSE06": 2.23, "r2SCAN": 1.71}, "binding_energies": {"at_fixed_charge": [{"reaction": "N_C(+1) + P_Si(+1) → N_C–P_Si(+2)", "binding_eV": {"HSE06": -1.1, "r2SCAN": -1.08, "r2SCAN_in_the_large_cell": -1.09}}, {"reaction": "N_C(+1) + P_Si(+1) + 2 e⁻ → N_C–P_Si(0)", "binding_eV": {"HSE06": -0.59}}], "by_fermi_level_in_HSE06": [{"fermi_level": "the valence band's top", "reaction": "N_C(+1) + P_Si(+1) → N_C–P_Si(+2)", "binding_eV": {"HSE06": -1.1}}, {"fermi_level": "mid-gap", "reaction": "N_C(+1) + P_Si(+1) → N_C–P_Si(+2)", "binding_eV": {"HSE06": -1.1}}, {"fermi_level": "the conduction band's bottom", "reaction": "N_C(+1) + P_Si(+1) + 2 e⁻ → N_C–P_Si(0)", "binding_eV": {"HSE06": -0.59}}], "between_neutral_defects_in_HSE06": {"binding_eV": {"HSE06": -0.59}, "with_their_carriers_in_the_crystal": ["N_C(+1)", "P_Si(+1)"]}, "further_apart_in_r2SCAN": {"charge": 2, "about": "Some pairings beyond nearest neighbours, on the nearest pair's kinds of site, each relaxed once at its spin, with no search. A negative energy means that it's bound more strongly.", "pairings": [{"sites_apart_Å": 3.61, "energy_above_the_nearest_pair_eV": {"r2SCAN": -0.72}}]}}, "stable_charges_in_HSE06": [2, 0], "charge_transition_levels": [{"transition": "(+2/0)", "above_valence_band_eV": {"HSE06": 1.97, "r2SCAN": 1.53, "r2SCAN_in_the_large_cell": 1.51}, "below_conduction_band_in_HSE06_eV": 0.25}], "levels_of_metastable_charges_between": [{"transition": "(+2/+1)", "above_valence_band_eV": {"HSE06": 2.09, "r2SCAN": 1.56}, "below_conduction_band_in_HSE06_eV": 0.14}, {"transition": "(+1/0)", "above_valence_band_eV": {"HSE06": 1.86, "r2SCAN": 1.5}, "below_conduction_band_in_HSE06_eV": 0.37}], "parts_alone": {"N_C": {"stable_charges_in_HSE06": [1], "charge_transition_levels": []}, "P_Si": {"stable_charges_in_HSE06": [1], "charge_transition_levels": []}}, "states": [{"method": "HSE06, with r²SCAN's change to the finer mesh in its energy", "charge": 2, "stable_for_fermi_levels_eV": [0.0, 1.97], "net_spin_μB": 0, "structure": "One N lies on a 4-fold site of C, with 1 P at 1.83 Å and 3 Si at 1.96 Å. One P lies on a 4-fold site of Si, with 3 C at 1.80 Å and 1 N at 1.83 Å. Those two atoms are 1.83 Å apart.", "energy_eV": {"HSE06": -255.136}, "of_which_Kumagai_Oba_correction_eV": 0.608, "nearest_atoms": ["N -0.53 0.53 -0.53", "P 0.53 -0.53 0.53", "C -0.54 -1.55 1.55", "C 1.55 -1.55 -0.54", "C 1.55 0.54 1.55", "Si -1.68 -0.55 -1.68", "Si -1.68 1.68 0.55", "Si 0.55 1.69 -1.69"]}, {"method": "HSE06, with r²SCAN's change to the finer mesh in its energy", "charge": 1, "stable_for_fermi_levels_eV": null, "net_spin_μB": 1, "structure": "One P lies on a 4-fold site of Si, with 3 C at 1.79 Å. One N lies on a 4-fold site of C, with 3 Si at 1.82 to 1.83 Å and 1 P at 2.36 Å. Those two atoms are 2.36 Å apart. Its largest moments, in μB, are 0.39 on P and 0.15 on N.", "energy_eV": {"HSE06": -253.05}, "of_which_Kumagai_Oba_correction_eV": 0.159}, {"method": "HSE06, with r²SCAN's change to the finer mesh in its energy", "charge": 0, "stable_for_fermi_levels_eV": [1.97, 2.23], "net_spin_μB": 0, "structure": "One P lies 0.70 Å from a 4-fold site of Si, with 3 C at 1.80 Å and 3 Si at 2.55 Å. One N lies on a 4-fold site of C, with 3 Si at 1.79 Å. Those two atoms are 2.82 Å apart.", "energy_eV": {"HSE06": -251.189}, "of_which_Kumagai_Oba_correction_eV": 0, "nearest_atoms": ["P -0.81 -0.81 -0.82", "N 0.81 0.81 0.82", "Si 1.77 -0.36 1.77", "Si -0.36 1.77 1.77", "Si 1.77 1.77 -0.36", "C 0.68 -1.52 -1.52", "C -1.52 0.68 -1.52", "C -1.52 -1.52 0.68", "Si -2.60 -0.45 -2.60", "Si -2.60 -2.60 -0.45", "Si -0.45 -2.60 -2.60"]}], "search": {"charges_tried": [-2, -1, 0, 1, 2, 3, 4], "r2SCAN_relaxations_in_the_small_cell": 233, "r2SCAN_relaxations_in_the_main_cell": 13, "HSE06_relaxations": 5}, "host_crystal": {"lattice": "relaxed in r²SCAN", "primitive_cell_Å": ["2.1781 -2.1781 0.0000", "-2.1781 0.0000 -2.1781", "2.1781 2.1781 0.0000"], "atoms_Å": ["Si 0.0000 0.0000 0.0000", "C 1.0891 -1.0891 -1.0891"], "static_permittivity_in_r2SCAN_xx_yy_zz": [9.8, 9.8, 9.8], "supercells": {"small": {"atoms": 90, "nearest_image_Å": 10.2}, "main": {"atoms": 216, "nearest_image_Å": 13.1, "matrix": [[-3, 0, 3], [-3, 0, -3], [-3, -6, -3]], "k_point": [0.23, -0.23, -0.25]}, "large": {"atoms": 512, "nearest_image_Å": 17.4}}}, "run_times": ["search of many r²SCAN relaxations, four at a time, in the small cell, 11 runs (90 atoms): 265 to 1,302 s each on 16 vCPUs (AMD EPYC).", "r²SCAN relaxation, in the main cell, 15 runs: 47 to 165 s each on 8 vCPUs (AMD EPYC, Intel Xeon).", "HSE06 band edges, in the primitive cell (2 atoms): 6 s on 32 vCPUs (AMD EPYC).", "r²SCAN band edges, in the primitive cell, 2 runs (2 atoms): 4 to 17 s each on 32 vCPUs (AMD EPYC).", "HSE06 relaxation, in the main cell, 6 runs: 5 to 14 s each on one H100.", "r²SCAN single point, in the main cell on 2×2×2 k-points, 11 runs: 56 to 145 s each on 16 vCPUs (AMD EPYC, Intel Xeon).", "r²SCAN single point, in the main cell, 4 runs: 35 to 68 s each on 8 vCPUs (AMD EPYC).", "r²SCAN relaxation, in the large cell, 3 runs: 6 s each on one H100."]}